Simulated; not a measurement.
{"property": "core-level binding energies and their shifts (XPS)", "surface": "AlN(0001), with three F for every four top Al atoms", "species": "pyridine (pyridine), adsorbed whole. Its N is bonded to 1 Al of the surface. Within the slab 7 Al–F bonds opened and 2 Al–F bonds formed.", "structure_from": "r²SCAN+rVV10 in our DFT code relaxed it, after a search with a learned potential. It's the lowest structure found in which the adsorbate stays whole, and its reactions, which may lead lower, weren't searched for. In that functional it lies at -2.43 eV from the clean slab and the free adsorbate.", "series": ["Core levels after adsorption of pyridine on F-ended (0001) faces of semiconductors, changing the compound", "Core levels after adsorption of pyridine on AlN(0001), changing how the surface is ended"], "slab": "The slab was cut from the bulk crystal, with 4 bilayers, and H on three in four of the back's N atoms, which fills its bands. The lowest 2 bilayers and those H are held. The top's arrangement is the lowest in DFT of several that annealing with the learned potential PET-MAD-S proposed. Here its cell has 49 N, 48 Al, 14 H, 9 F and 5 C in all, on 1.00 nm², which makes 1.00 of the added species per nm². The slab is undoped, so the field of the crystal's spontaneous polarisation isn't screened by carriers. Its lowest empty level lies at its back, which narrows its gap and can take an adsorbate's electron. In the pattern that was calculated for this cell, two F in three lean into uneven bridges.", "definition": "A binding energy is the energy that takes one electron out of that atom's core shell, with the other electrons relaxed and the nuclei held, as in the main line of an X-ray photoelectron spectrum (XPS). It counts from the clean face's vacuum level, with the substrate's own lines held where they are on the clean face, as spectra are aligned in practice. A measured spectrum counts from the sample's Fermi level, and so lies several eV lower, so it's the distances between the lines here, the substrate's included, that compare with one. A shift is this line less the other, so that a positive one is a higher binding energy. Its initial-state part is the change in the depth of the shell's Kohn–Sham level without a hole, and its final-state part is the rest, which is negative where the hole is better screened. Satellites, multiplets and vibrations are left out.", "method": "Plane-wave PAW DFT in VASP 6.6.1, in r²SCAN, HSE06 and PBEsol, all on that one structure, with a cutoff of 450 eV, real-space projectors, Gaussian smearing of 0.05 eV, the Γ point, and the Coulomb kernel cut off across the vacuum. The PAW files are N_GW, Al_GW, H, F and C. Each energy is the difference of two self-consistent total energies, with and without the hole (ΔSCF). The hole is spherical and has no spin, and the rest of the core is frozen. The runs have no spin. The electron leaves the slab. Our own classical correction turns the thin slab, with a hole in every cell, into a thick solid with one hole. It treats the hole as a charge in a layered dielectric (after Komsa and Pasquarello, Phys. Rev. Lett. 110, 095505, 2013), whose permittivity is the slab's own answer to a field in r²SCAN. With a hole the bands' fillings are held, with few or no empty bands, so VASP's warnings of too few bands and of their order are expected. The energy is minimised until a step gains under 3 meV, or for at most 16 steps (twice, if those still gain over 30), in PBEsol from the ground state's orbitals, and then in each other functional from the last one's. That aims at the state which grows out of the ground state, though where the hole pulls an empty level down, electrons can drift into it. Charges are Bader's, from critic2, and count the hole's own. They're only a rough guide to a shift, since a hole makes its atom's basin swell, and the border between two atoms of one element moves easily. So a species' gain of Bader electrons overstates what the hole draws from the slab, most of all where its atom is bonded to the surface. A bond here is a distance within about 0.4 Å of the sum of two covalent radii.", "scale": "The calculation gives only differences, so each functional is made to match one measured line of each element, which no shift depends on: N 1s at 405.52 eV in NH3 gas (as given by Jana and Herbert, 2023); C 1s at 290.84 eV in CH4 gas (as given by Wang and Chong, 2025); Al 2p3/2 at 72.7 eV from the Fermi level in aluminium (as given by Preobrajenski et al., 2021), with HSE06 made to match r²SCAN on AlCl3 gas instead; F 1s at 694.31 eV in HF gas (as given by Beach, 1985). ", "known_errors": "Our lab check was on OH, water and small molecules on oxides, half of them on TiO₂. r²SCAN missed 14 measured shifts between two lines of one element in one sample by 0.30 eV on average, or 11% of their mean size (HSE06 by 0.31 eV and PBEsol by 0.29 eV), and by 1.1 at most, and had the right sign in 14 of the 14 of 0.2 eV or more. It missed 4 distances between lines of unlike elements by 0.34 eV on average, or 0.16% (HSE06 by 0.26 eV and PBEsol by 0.53 eV), and by 0.5 at most. That met our own marks. It had no case like this one, with such a species on this sort of substrate, so these values' errors may be larger. The scale of Al is set in a metallic crystal, and carries over to other materials less well. On such scales r²SCAN's binding energies of gases were off from measurements by -0.1 to +0.1 eV for Sn, -1.2 to -0.3 eV for Ti, -1.1 to -0.3 eV for Cr, +0.3 to +0.4 eV for Fe and +0.2 to +0.9 eV for Co (at most 0.3%), and no other element was tested. A distance between such a line and another element's has that error too, and shifts between like compounds should be surer. On the molecules by which we chose the PAW files, r²SCAN's shifts differed on average from those of all-electron PySCF, whose whole core relaxes, by 0.04 eV for N (1%; 8 molecules; 0.02 eV in the final-state part alone), 0.05 eV for C (1%; 10 molecules; 0.03 eV in the final-state part alone), 0.15 eV for Al (6%; 6 molecules; 0.09 eV in the final-state part alone) and 0.03 eV for F (3%; 8 molecules; 0.01 eV in the final-state part alone). In tests on a few insulators and semiconductors, a line moved by 0.03 eV on average and 0.16 at most with the holes twice as far apart, at the same coverage (21 holes, in PBEsol); by 0.03 eV on average and 0.10 at most with a thicker slab (9 holes, in PBEsol); by 0.01 eV on average and 0.08 at most with a finer k-mesh (15 holes, in PBEsol); by 0.03 eV on average and 0.13 at most with a cutoff of 600 eV and exact projectors (9 holes, in r²SCAN). Between our thin slabs of one compound, the distance of the substrate's own lines from each other varies by up to about 0.4 eV (0.7 in SrTiO₃). No shift of a surface species from a free molecule was checked against measurements, and such a one also has the error of the face's vacuum level. The lines are for this coverage, and include the field of the species in the other cells. In three PBEsol tests outside metals, a quarter of the coverage moved a line by 0.14 to 0.37 eV, or 14 to 27% of the species' change to the vacuum level. A line also depends on its structure: bonds 0.02 Å shorter moved one molecule's Hf 4f by 0.22 eV.", "substrate": {"about": "Its own lines are of a hole on one atom near the clean slab's middle, which is only 5 Å under its outermost atoms, moved by their initial-state shifts to the mean of that element's atoms there.", "doubt": "This polar slab has a field of its own, which tilted the inner levels by about 0.38 eV a bilayer in a PBEsol test of one ending. That lowers the top's lines against the substrate's own by roughly 0.55 eV, which isn't taken out, and can be most of a shift.", "binding_energy_eV": {"Al 2p3/2": {"r²SCAN": 80.04, "HSE06": 80.06, "PBEsol": 79.88}, "N 1s": {"r²SCAN": 403.33, "HSE06": 403.48, "PBEsol": 403.47}}, "standard_deviation_of_those_atoms'_levels_in_r²SCAN_eV": {"Al": 0.25, "N": 0.09}, "electronic_permittivity_in_the_slab's_middle_in_r²SCAN": 4.3, "change_of_the_vacuum_level_from_the_clean_face's_in_r²SCAN_eV": -0.36}, "lines": [{"line": "N 1s", "atom": "N1", "which_is": "N in pyridine, bonded to 2 C, and to Al of the surface", "atoms_like_it_with_itself": 1, "bond_lengths_ang": {"C": [1.35, 1.35], "surface Al": [1.96]}, "height_over_the_clean_face's_outermost_heavy_atom_ang": 0.2, "binding_energy_eV": {"r²SCAN": 405.87, "HSE06": 405.95, "PBEsol": 405.94}, "shifts": [{"from": "the substrate's own line", "eV": {"r²SCAN": 2.54, "HSE06": 2.46, "PBEsol": 2.47}, "initial-state_part_in_r²SCAN_eV": 1.9, "final-state_part_in_r²SCAN_eV": 0.64}, {"from": "free pyridine's N bonded to 2 C", "eV": {"r²SCAN": 1.29, "HSE06": 1.33, "PBEsol": 1.26}, "initial-state_part_in_r²SCAN_eV": 2.7, "final-state_part_in_r²SCAN_eV": -1.41}], "in_r²SCAN": {"bader_charge_without_and_with_the_hole_e": [-1.51, -1.3], "species'_gain_of_bader_electrons_with_the_hole": 0.15, "correction_for_the_hole's_images_already_included_eV": 3.58}}, {"line": "C 1s", "atom": "C2", "which_is": "C in pyridine, bonded to H, N and C", "atoms_like_it_with_itself": 1, "bond_lengths_ang": {"H": [1.08], "N": [1.35], "C": [1.38]}, "height_over_the_clean_face's_outermost_heavy_atom_ang": 1.1, "binding_energy_eV": {"r²SCAN": 291.49, "HSE06": 291.59, "PBEsol": 291.51}, "shifts": [{"from": "free pyridine's C bonded to H, N and C", "eV": {"r²SCAN": 0.15, "HSE06": 0.19, "PBEsol": 0.12}, "initial-state_part_in_r²SCAN_eV": 1.41, "final-state_part_in_r²SCAN_eV": -1.26}], "in_r²SCAN": {"bader_charge_without_and_with_the_hole_e": [0.48, -0.68], "species'_gain_of_bader_electrons_with_the_hole": 0.12, "correction_for_the_hole's_images_already_included_eV": 3.65}}, {"line": "C 1s", "atom": "C3", "which_is": "C in pyridine, bonded to H, N and C", "atoms_like_it_with_itself": 1, "bond_lengths_ang": {"H": [1.09], "N": [1.35], "C": [1.37]}, "height_over_the_clean_face's_outermost_heavy_atom_ang": 0.7, "binding_energy_eV": {"r²SCAN": 291.86, "HSE06": 291.95, "PBEsol": 291.87}, "shifts": [{"from": "free pyridine's C bonded to H, N and C", "eV": {"r²SCAN": 0.52, "HSE06": 0.55, "PBEsol": 0.47}, "initial-state_part_in_r²SCAN_eV": 1.95, "final-state_part_in_r²SCAN_eV": -1.43}], "in_r²SCAN": {"bader_charge_without_and_with_the_hole_e": [0.5, -0.68], "species'_gain_of_bader_electrons_with_the_hole": 0.12, "correction_for_the_hole's_images_already_included_eV": 3.61}}, {"line": "C 1s", "atom": "C4", "which_is": "C in pyridine, bonded to H and 2 C", "atoms_like_it_with_itself": 3, "bond_lengths_ang": {"H": [1.08], "C": [1.37, 1.39]}, "height_over_the_clean_face's_outermost_heavy_atom_ang": 2.0, "binding_energy_eV": {"r²SCAN": 290.77, "HSE06": 290.82, "PBEsol": 290.84}, "shifts": [{"from": "free pyridine's C bonded to H and 2 C (the one at 290.70 eV in r²SCAN, 1.39 and 1.39 Å from its heavy neighbours)", "eV": {"r²SCAN": 0.06, "HSE06": 0.08, "PBEsol": 0.03}, "initial-state_part_in_r²SCAN_eV": 1.18, "final-state_part_in_r²SCAN_eV": -1.12}], "in_r²SCAN": {"bader_charge_without_and_with_the_hole_e": [0.16, -1.23], "species'_gain_of_bader_electrons_with_the_hole": 0.12, "range_of_the_like_atoms'_initial-state_shifts_from_this_one_eV": [-0.11, 0.31], "correction_for_the_hole's_images_already_included_eV": 3.69}}, {"line": "Al 2p3/2", "atom": "Al5", "which_is": "surface Al bonded to 3 N, and to N of the species", "atoms_like_it_with_itself": 1, "bond_lengths_ang": {"N": [1.87, 1.89, 1.9], "species N": [1.96]}, "height_over_the_clean_face's_outermost_heavy_atom_ang": -1.7, "binding_energy_eV": {"r²SCAN": 80.05, "HSE06": 80.07, "PBEsol": 79.89}, "shifts": [{"from": "the substrate's own line", "eV": {"r²SCAN": 0.01, "HSE06": 0.02, "PBEsol": 0.01}, "initial-state_part_in_r²SCAN_eV": -0.11, "final-state_part_in_r²SCAN_eV": 0.12}], "in_r²SCAN": {"bader_charge_without_and_with_the_hole_e": [2.41, 2.69], "correction_for_the_hole's_images_already_included_eV": 3.2}}, {"line": "F 1s", "atom": "F6", "which_is": "surface F bonded to Al", "atoms_like_it_with_itself": 5, "bond_lengths_ang": {"Al": [1.66]}, "height_over_the_clean_face's_outermost_heavy_atom_ang": -0.1, "binding_energy_eV": {"r²SCAN": 690.22, "HSE06": 690.14, "PBEsol": 690.21}, "in_r²SCAN": {"bader_charge_without_and_with_the_hole_e": [-0.85, -0.01], "range_of_the_like_atoms'_initial-state_shifts_from_this_one_eV": [-0.15, 0.34], "correction_for_the_hole's_images_already_included_eV": 3.34}}, {"line": "Al 2p3/2", "atom": "Al7", "which_is": "surface Al bonded to 3 N", "atoms_like_it_with_itself": 1, "bond_lengths_ang": {"N": [1.82, 1.82, 1.83]}, "height_over_the_clean_face's_outermost_heavy_atom_ang": -2.1, "binding_energy_eV": {"r²SCAN": 80.56, "HSE06": 80.65, "PBEsol": 80.38}, "shifts": [{"from": "the substrate's own line", "eV": {"r²SCAN": 0.52, "HSE06": 0.6, "PBEsol": 0.5}, "initial-state_part_in_r²SCAN_eV": 0.41, "final-state_part_in_r²SCAN_eV": 0.11}], "in_r²SCAN": {"bader_charge_without_and_with_the_hole_e": [2.37, 2.56], "correction_for_the_hole's_images_already_included_eV": 3.12}}, {"line": "Al 2p3/2", "atom": "Al8", "which_is": "surface Al bonded to F and 3 N", "atoms_like_it_with_itself": 3, "bond_lengths_ang": {"F": [1.66], "N": [1.9, 1.92, 1.92]}, "height_over_the_clean_face's_outermost_heavy_atom_ang": -1.7, "binding_energy_eV": {"r²SCAN": 79.75, "HSE06": 79.77, "PBEsol": 79.58}, "shifts": [{"from": "the substrate's own line", "eV": {"r²SCAN": -0.29, "HSE06": -0.29, "PBEsol": -0.3}, "initial-state_part_in_r²SCAN_eV": -0.68, "final-state_part_in_r²SCAN_eV": 0.39}], "in_r²SCAN": {"bader_charge_without_and_with_the_hole_e": [2.43, 2.77], "range_of_the_like_atoms'_initial-state_shifts_from_this_one_eV": [-0.16, 0.01], "correction_for_the_hole's_images_already_included_eV": 3.15}}, {"line": "Al 2p3/2", "atom": "Al9", "which_is": "surface Al bonded to 3 N and F", "atoms_like_it_with_itself": 1, "bond_lengths_ang": {"N": [1.86, 1.87, 1.92], "F": [1.91]}, "height_over_the_clean_face's_outermost_heavy_atom_ang": -1.8, "binding_energy_eV": {"r²SCAN": 80.81, "HSE06": 80.86, "PBEsol": 80.6}, "shifts": [{"from": "the substrate's own line", "eV": {"r²SCAN": 0.77, "HSE06": 0.8, "PBEsol": 0.73}, "initial-state_part_in_r²SCAN_eV": 0.48, "final-state_part_in_r²SCAN_eV": 0.29}], "in_r²SCAN": {"bader_charge_without_and_with_the_hole_e": [2.43, 2.69], "correction_for_the_hole's_images_already_included_eV": 3.1}}], "agreement_of_the_functionals": {"shifts_whose_sign_they_agree_on": 7, "shifts_whose_sign_they_disagree_on": 0, "other_shifts_within_0.1_eV_of_zero_in_one_or_more": 2, "their_mean_span": "0.06 eV, or 9% of the shifts' mean size"}, "clean_face's_top_atoms'_binding_energies_in_r²SCAN_eV": ["F bonded to Al, 0.0 Å deep: 690.78", "Al bonded to 3 N and 2 F, 1.7 Å deep: 81.33", "N bonded to 4 Al, 2.5 Å deep: 402.88", "N bonded to 4 Al, 2.2 Å deep: 403.39", "F bonded to 2 Al, 0.5 Å deep: 692.13", "Al bonded to F and 3 N, 1.7 Å deep: 80.08", "Al bonded to F and 3 N, 1.8 Å deep: 80.69"], "structure": {"about": "In Å, with z along the outward normal. The atoms with lines are numbered, and the rest of the species and the slab's nearest atoms follow.", "cell_ang": [[10.752, 0.0, 0.0], [-5.376, 9.311, 0.0], [0.0, 0.0, 25.0]], "atoms": ["N1 0.00 0.00 0.00", "C2 0.98 -0.16 0.91", "C3 -1.21 0.39 0.45", "C4 -1.49 0.66 1.77", "Al5 0.32 -0.14 -1.93", "F6 -5.21 -6.57 -0.28", "Al7 -2.36 1.45 -2.31", "Al8 3.06 -1.73 -1.93", "Al9 -2.50 -4.73 -2.02", "C -0.46 0.52 2.69", "C 0.78 0.09 2.25", "H -0.63 0.73 3.74", "H 1.61 -0.04 2.93", "H 1.94 -0.50 0.54", "H -2.03 0.44 -0.26", "H -2.48 0.98 2.04", "Al -5.05 -6.33 -1.91", "F 3.20 -1.76 -0.27", "N -3.27 3.00 -2.58", "N -3.24 -0.12 -2.61", "N -0.55 1.42 -2.60", "N -3.21 -3.17 -2.76", "N -0.55 -1.66 -2.59", "N -3.27 -6.34 -2.58", "N 2.13 -0.15 -2.50", "N 2.12 -3.25 -2.57", "F -3.89 -4.34 -0.76", "N 4.88 -1.74 -2.51", "N -0.65 -4.78 -2.48", "F -2.49 -1.91 -0.40", "F 3.00 1.55 -0.27", "N -2.36 1.44 -5.05", "Al -4.91 -3.33 -2.02", "Al -2.34 -1.69 -2.04", "Al -3.27 3.01 -4.47", "F -4.82 -0.10 -0.27", "Al -0.53 1.42 -4.49", "Al -3.26 -0.14 -4.50", "F -7.62 -4.85 -0.28", "N -5.93 -4.79 -2.58"]}, "run_times": ["the ground state of a slab in VASP, in PBEsol and then r²SCAN and then HSE06, with its answer to a field (125 atoms): 838 s on 16 vCPUs (Intel Xeon).", "a core hole of a slab in VASP, in PBEsol and then r²SCAN and then HSE06, 9 runs (125 atoms): 374 to 593 s each on 16 vCPUs (AMD EPYC, Intel Xeon)."]}